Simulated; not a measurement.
{"formula": "BPO4", "space_group": "I-4", "property": "point defect", "of": {"defect": "interstitial Cu"}, "method": {"name": "DD-RSH-CAM supercell at one k-point, with the atoms held where r²SCAN left them after a search in PBEsol, and corrected for its size", "program": "VASP 6.6.1, with our DFT code for the band gap and the permittivities, and pydefect 0.10.1 for the correction", "known_error": "Only four levels of V to Ni in semiconductors were checked, which were 0.5 eV from measured ones on average and up to 1.2."}, "notes": ["Charges from +3 to −3 were calculated, in a supercell of 78 atoms whose images lie 9.7 Å apart. There, at one mean-value k-point, away from Γ, VASP relaxed 23 defect structures with PBEsol, and then, with r²SCAN, the best at each charge that the defect held. A relaxation stops, often at its first step in the second functional, once it is predicted to gain under 4 meV more in the first or 8 meV in the second, and that gain is counted. One that runs out of steps may have up to 50 meV left. The size correction (after Kumagai and Oba) uses a static permittivity of 4.6 to 5.1 by axis.", "The study in r²SCAN has these doubts. A charge more negative than −1 would be unusual for this defect, and isn't counted. Its last electrons may be trapped on the host's atoms beside it. Whether a charge more negative than −1 is stable isn't known, since that turns on an energy that this method can't give. The hybrid ran only on its structures, so a level beside a charge of −3 isn't settled here either.", "Each charge's spin was chosen at a k-point that splits degenerate levels, and in PBEsol unless another came close there, so a higher one may be the true one. Only its likeliest places were calculated, so a lower one may have been missed. Only the nearest neighbours are listed, so longer bonds may be left out.", "In our tests on nine oxides of Zn, Cd or main-group metals, DD-RSH-CAM's gap was always wider than the measured one, by 0.7 eV on average. So this gap may be too wide, and levels may lie nearer one edge or both than is given.", "The remaining notes are on the crystal's structure and ground state.", "The gap in r²SCAN is typically 20 to 30% too narrow, by our tests."], "caution": "Some of these results are doubtful; see the notes after them.", "structure": {"cell": {"a": 4.351, "c": 6.66}, "sites": [["B", "2a", 0, 0, 0], ["P", "2c", 0, 0.5, 0.25], ["O", "8g", 0.1387, 0.2414, 0.1231]], "relaxed_in": "r²SCAN", "starting_structure": "a measured one from the Crystallography Open Database"}, "values": {"host_band_gap_eV": 12.42, "stable_charges": [2, 1, -1], "further_charges_may_be_stable": true, "transition_levels": [{"charges": "+2/+1", "above_valence_band_eV": 4.85, "below_conduction_band_eV": 7.57}, {"charges": "+1/-1", "above_valence_band_eV": 8.79, "below_conduction_band_eV": 3.63}]}, "ground_state": {"method": "r²SCAN", "program": "our DFT code", "energy_above_hull_meV_per_atom": 0, "magnetic_order": "none"}, "notes_on_the_results": {"notes": ["VASP then ran DD-RSH-CAM on seven of the defect's structures and on the perfect cell, with the atoms held. Those are the states that were stable in r²SCAN or might become so, with any other spin that lay lowest in PBEsol but that neither of the two could hold, and the hybrid hasn't tested any other charge. The valence-band top is the perfect cell's highest level, moved by r²SCAN's step from its k-point to the true top, and the gap of 12.4 eV is DD-RSH-CAM's by our DFT code. DD-RSH-CAM's share of exact exchange falls from 100% at short range to 40% at long range, which is the inverse of the crystal's electronic permittivity, and is half way between at 0.3 Å.", "As the Fermi level rises through the gap, the defect's charge seems to go from +2 to +1, then −1, then −3. (+2/+1) lies 4.85 eV above the valence-band top and 7.57 eV below the conduction-band bottom. (+1/−1) lies 8.79 eV above the valence-band top and 3.63 eV below the conduction-band bottom. It takes more than one electron at once (negative U), and there the charge 0 lies 1.17 eV higher. (−1/−3) isn't settled, and came out 11.19 eV above the valence-band top and 1.23 eV below the conduction-band bottom. It takes more than one electron at once (negative U), and there the charge −2 lies 1.27 eV higher.", "At a charge of +1, it has 4 O at 2.08 Å. At a charge of +2, with one unpaired electron and 91% of the atoms' spin on one Cu, it has 4 O at 1.98 Å. At a charge of −1, it has 3 O at 1.97 to 2.20 Å and 1 P at 2.16 Å, and one O atom has moved 1.4 Å off its site. At a charge of −3, it has 2 O at 2.06 to 2.46 Å and 2 P at 2.23 to 2.30 Å, and 3 O atoms have moved 0.7 to 0.9 Å off their sites.", "At a charge of −3, DD-RSH-CAM leaves a force of 1.9 eV/Å, net of any in the perfect cell, on an atom, so that state might gain up to some tenths of an eV by relaxing.", "At a charge of +1 at least one starting structure didn't settle, or rearranged the whole cell, and is left out. Where Cu has a partly filled d or f shell, its levels are less sure, since its structures and spins come from semilocal functionals, and a hybrid too can misplace such a shell. At charges of −1, −2 and −3, besides the usual starting structures, three of the structures began with this Cu in the void that it takes at a charge of +1, and two in other voids that were used for the positive charges. In r²SCAN the best structure at −1 came from such a starting structure. Each new best structure was then relaxed at the charges beside its own too, and gave nothing clearly lower there. At −1, r²SCAN relaxed more than one structure, and the first was kept unless another lay over 0.05 eV lower, both with and without the size correction."]}, "run_times": {"this_property": ["Our DFT code, r²SCAN DFPT permittivity and Born charges with their ground state (6 atoms, 144 k-points, further k-points of its own for the field's response): 6 s on 4 vCPUs (AMD EPYC).", "Our DFT code, RPA@r²SCAN dielectric matrix at one q-point with its ground state (6 atoms, 2×2×2 k-mesh, 566 empty bands, 150 eV screening cutoff): 4 s on 4 vCPUs (AMD EPYC).", "Our DFT code, DD-RSH-CAM single point (6 atoms, 75 k-points): 8 s on 16 vCPUs (AMD EPYC).", "Our DFT code, DD-RSH-CAM's screened stand-in single point with band energies (6 atoms, 75 k-points, bands at 4 k-points): 14 s on 16 vCPUs (AMD EPYC).", "Our DFT code, r²SCAN single point (6 atoms, 144 k-points): 3 s on 4 vCPUs (AMD EPYC).", "Our DFT code, HSE06 single point with band energies (6 atoms, 75 k-points, bands at 4 k-points): 16 s on 16 vCPUs (AMD EPYC).", "Our DFT code, r²SCAN single point with band energies (6 atoms, 7×7×7 k-mesh, bands at 4 k-points): 8 s on 4 vCPUs (AMD EPYC).", "Our DFT code, r²SCAN DFPT Γ-point phonons, permittivity and Born charges with their ground state (6 atoms, 144 k-points, further k-points of its own for the field's response): 12 s on 4 vCPUs (AMD EPYC).", "pydefect, finite-size charge corrections, 32 runs: 1 to 4 s each on 4 vCPUs, summing to 76 s.", "Its runs, timed or not, include those on the perfect crystal, and the semilocal search for the defect's structures."]}}